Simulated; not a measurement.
{"title": "H₂(g) + F* → H* + HF(g), at a surface Ge atom on F-covered Ge(001)-2×1", "sort": "exchange with a surface group", "process": "epitaxy on Ge from the vapour, or its doping, pretreatment or contamination", "equation": "H₂(g) + F* → H* + HF(g)", "surface": "F-covered Ge(001)-2×1: rows of dimers, eight to a cell. Each dangling bond bears F. The site is a surface Ge atom. In the equation, * marks a group on the surface.", "molecules": ["hydrogen"], "series": [{"series": "exchange with a surface group, as the crystal changes (reaction: H₂(g) + F* → H* + HF(g); face: (001)-2×1; cover of the other sites: F)", "what_changes": "the crystal", "here": "Ge, at a surface Ge atom"}, {"series": "exchange with a surface group, as the face changes (reaction: H₂(g) + F* → H* + HF(g); crystal: Ge; cover of the other sites: F; at a surface Ge atom)", "what_changes": "the face", "here": "(001)-2×1"}], "method": {"slab": "The slab has 7 atomic layers, and was built at the bulk's r²SCAN+rVV10 lattice constants. Its lowest two layers are held, as is the underside's ending of H. The top's reconstruction and cover were chosen, and weren't tested against others. For this record DFT relaxed all but the 64 held atoms of the slab's 160 (Ge₁₁₂H₃₂F₁₆), in a periodic cell of 16.00 by 16.00 Å at 90° (2.56 nm²) that is 30 Å high.", "dft": "Plane-wave PAW DFT in our DFT code, with a cutoff of 570 eV (around which the plane waves fade out), the single k-point (0.25, 0.25), Gaussian smearing of 0.02 eV and a dipole correction. Each gas is one molecule in a box, at the same cutoff. Structures were converged on r²SCAN+rVV10's own forces, to 0.03 eV/Å unless a doubt says otherwise, by our optimiser, in which a learned potential only chooses the next point. Each energy is then a single point with a search for lower electronic states, magnetic ones included. The values in HSE06-D3(BJ), rev-vdW-DF2, RPBE and ωB97M-V are such single points on r²SCAN+rVV10's structures, and not those methods' own minima or saddles. RPBE has no dispersion term, so can put a state that dispersion binds, as it does a large adsorbed molecule, far too high.", "search": "Paths were searched with the potential PET-MAD (PET-MAD-S 1.6, learned from r²SCAN without spin), with D3(BJ) added. From 1 choice of reacting atoms it relaxed 112 poses with the bonds half made, tried to climb from 16 of them to saddles, and drove the bonds from 10 other starts, and found 26 paths, repeats included. One of the lowest paths was then tried in DFT. Each saddle has a negative curvature in DFT, and was followed down on both sides. A lower path, or another reaction altogether, may exist. Any barrier between the gas and the path's start wasn't searched for in DFT.", "clusters": "A value “on a cluster” is the slab's in ωB97M-V, plus the named method's less ωB97M-V's on H11FGe4, which is cut from each structure around the reacting atoms, with H on its 9 cut bonds. A gas is its own cluster. Those runs are our DFT code's, all-electron and scalar-relativistic, with the functionals in x2c-TZVPPall with added diffuse functions, and with no counterpoise correction. CCSD(T) is on restricted Hartree–Fock orbitals, with a frozen core and frozen natural orbitals, in x2c-TZVPPall, and MP2 adds the step to x2c-QZVPPall with diffuse functions, without extrapolating. Whatever the cluster leaves out, such as most of a molecule's binding by dispersion, stays the hybrid's. As a test of the cut, the change from r²SCAN+rVV10 to ωB97M-V in the barrier differs by 0.02 eV between cluster and slab, or 1% of that value.", "zero_point_terms": "They are harmonic, from the vibrations of 7 atoms at and around the reacting bonds, with all the others held. Each is for r²SCAN+rVV10's own states, and needn't suit a method whose value is between others.", "warnings": "The optimiser's points go through the program's interface for dynamics, which can warn of a trajectory's energy whenever the search jumps to an unrelated structure. A real change of electronic state at a given structure shows against its single point, and is then listed as a doubt."}, "known_errors": ["This sort of step hasn't been checked against measurements. Where 17 of our saddles' energies from the gas were set against experiments, mostly for small molecules on silicon and metals, r²SCAN+rVV10 was off by 0.38 eV on average (70% of their mean size), and too low in 16. On the same structures the error was 0.30 eV (55%) in rev-vdW-DF2, 0.28 eV (51%) in RPBE.", "In 94 random steps of this kind, a second search with two to four times the tries found a path more than 0.1 eV lower, or one with no barrier, in 6, where barriers averaged 1.0 eV. Six slower ones hadn't ended, and neither search can find a mechanism that wasn't among its routes.", "On our structures, mostly of non-metals, VASP's single points repeated 133 of r²SCAN+rVV10's barriers to 0.008 eV on average (1% of their mean size), and 159 reaction energies to 0.012 eV (1%). A finer k-mesh moved such values by under 0.01 eV on average (under 1%), and by 0.17 eV at most.", "Energies are electronic ones, extrapolated to no smearing, with no zero-point, thermal or entropy terms and no spin–orbit coupling. They hold for this slab and coverage, and the slab's size wasn't varied for this case."], "reacting_bonds": {"site_and_mechanism": "the two bonds swap partners", "bonds_to_form": ["H161–Ge11", "H162–F159"], "bonds_to_break": ["H161–H162", "Ge11–F159"]}, "outcome": "One saddle was found on the path.", "values": [{"quantity": "barrier", "definition": "The energy of the saddle less that of the path's start.", "eV": {"r²SCAN+rVV10": 1.52, "CCSD(T) on a cluster": 1.79, "HSE06-D3(BJ)": 1.54, "rev-vdW-DF2": 1.41, "RPBE": 1.51, "ωB97M-V": 1.68}, "agreement": "The slab's 4 methods with dispersion span 0.27 eV, or 18% of r²SCAN+rVV10's value.", "zero_point_term_to_add_eV": {"r²SCAN+rVV10": 0.0}}, {"quantity": "saddle's energy from the gas", "definition": "The energy of the saddle less that of the reactants apart. It's negative where the saddle lies below the gas's level.", "eV": {"r²SCAN+rVV10": 1.41, "CCSD(T) on a cluster": 1.67, "HSE06-D3(BJ)": 1.44, "rev-vdW-DF2": 1.35, "RPBE": 1.62, "ωB97M-V": 1.55}, "agreement": "The slab's 4 methods with dispersion agree on the sign, and span 0.20 eV, or 14% of r²SCAN+rVV10's value. RPBE, without dispersion, has the same sign as r²SCAN+rVV10.", "zero_point_term_to_add_eV": {"r²SCAN+rVV10": 0.08}}, {"quantity": "reverse barrier", "definition": "The energy of the saddle less that of the path's end.", "eV": {"r²SCAN+rVV10": 1.81, "CCSD(T) on a cluster": 2.25, "HSE06-D3(BJ)": 1.94, "rev-vdW-DF2": 1.66, "RPBE": 1.67, "ωB97M-V": 2.1}, "agreement": "The slab's 4 methods with dispersion span 0.44 eV, or 24% of r²SCAN+rVV10's value.", "zero_point_term_to_add_eV": {"r²SCAN+rVV10": -0.12}}, {"quantity": "largest rise", "definition": "Each method's own largest rise from one state to a later one, between the reactants and the products, among the states that it calculated. In r²SCAN+rVV10 it's from the path's start to the saddle.", "eV": {"r²SCAN+rVV10": 1.52, "CCSD(T) on a cluster": 1.79, "HSE06-D3(BJ)": 1.54, "rev-vdW-DF2": 1.41, "RPBE": 1.62, "ωB97M-V": 1.68}, "agreement": "The slab's 4 methods with dispersion span 0.27 eV, or 18% of r²SCAN+rVV10's value.", "zero_point_term_to_add_eV": {"r²SCAN+rVV10": 0.0}}, {"quantity": "adsorption energy", "definition": "The energy of the path's start less that of the reactants apart. It's negative where the gas binds, before it reacts. Only places near the reacting sites were searched.", "eV": {"r²SCAN+rVV10": -0.1, "CCSD(T) on a cluster": -0.12, "HSE06-D3(BJ)": -0.1, "rev-vdW-DF2": -0.06, "RPBE": 0.1, "ωB97M-V": -0.13}, "agreement": "The slab's 4 methods with dispersion agree on the sign, and span 0.07 eV. RPBE, without dispersion, has the opposite sign to r²SCAN+rVV10.", "zero_point_term_to_add_eV": {"r²SCAN+rVV10": 0.08}}, {"quantity": "reaction energy", "definition": "The energy of the products apart less that of the reactants apart. It's negative where the step releases energy. The surface after was relaxed from this path's end, and may not be in its lowest form.", "eV": {"r²SCAN+rVV10": 0.15, "CCSD(T) on a cluster": -0.06, "HSE06-D3(BJ)": -0.04, "rev-vdW-DF2": 0.16, "RPBE": 0.09, "ωB97M-V": -0.01}, "agreement": "The slab's 4 methods with dispersion disagree on the sign, and span 0.20 eV, or 133% of r²SCAN+rVV10's value. RPBE, without dispersion, has the same sign as r²SCAN+rVV10. CCSD(T) on a cluster has the opposite sign to r²SCAN+rVV10.", "zero_point_term_to_add_eV": {"r²SCAN+rVV10": 0.12}}, {"quantity": "reaction energy before anything leaves", "definition": "The energy of the path's end less that of the reactants apart.", "eV": {"r²SCAN+rVV10": -0.4, "CCSD(T) on a cluster": -0.58, "HSE06-D3(BJ)": -0.5, "rev-vdW-DF2": -0.31, "RPBE": -0.05, "ωB97M-V": -0.55}, "agreement": "The slab's 4 methods with dispersion agree on the sign, and span 0.24 eV, or 60% of r²SCAN+rVV10's value. RPBE, without dispersion, has the same sign as r²SCAN+rVV10.", "zero_point_term_to_add_eV": {"r²SCAN+rVV10": 0.2}}, {"quantity": "desorption energy of what leaves", "definition": "The energy of the products apart less that of the path's end. It includes the surface's relaxation afterwards, and no barrier to it was searched for.", "eV": {"r²SCAN+rVV10": 0.55, "CCSD(T) on a cluster": 0.52, "HSE06-D3(BJ)": 0.46, "rev-vdW-DF2": 0.47, "RPBE": 0.14, "ωB97M-V": 0.54}, "agreement": "The slab's 4 methods with dispersion agree on the sign, and span 0.09 eV, or 16% of r²SCAN+rVV10's value. RPBE, without dispersion, has the same sign as r²SCAN+rVV10.", "zero_point_term_to_add_eV": {"r²SCAN+rVV10": -0.07}}], "rate_constants": {"about": "log₁₀ of rates in s⁻¹ over one saddle at one site, by harmonic transition-state theory. Each takes its method's energies, and r²SCAN+rVV10's quantum vibrations of the atoms that the zero-point terms cover, with those under 50 cm⁻¹ raised to that. The spread is that of the methods with dispersion. It isn't the whole error, since tunnelling, other paths, anharmonic motion and the other atoms' entropy are left out. None is given where a barrier is too low for the theory, or from a molecule that the method binds by under 3kT. They haven't been checked against measurements, and aren't rates of growth or etching.", "tables": [{"of": "From the gas over the saddle. It's for a free site and an ideal gas at 1 Torr, and holds while adsorbed molecules mostly desorb again. None is given where they would mostly fill the site.", "rates": [{"celsius": 300, "log10_per_second": {"r²SCAN+rVV10": -8.5, "CCSD(T) on a cluster": -10.8, "HSE06-D3(BJ)": -8.8, "rev-vdW-DF2": -7.9, "RPBE": -10.3, "ωB97M-V": -9.7}, "spread_in_decades": 2.9}, {"celsius": 400, "log10_per_second": {"r²SCAN+rVV10": -6.6, "CCSD(T) on a cluster": -8.5, "HSE06-D3(BJ)": -6.8, "rev-vdW-DF2": -6.1, "RPBE": -8.2, "ωB97M-V": -7.6}, "spread_in_decades": 2.4}, {"celsius": 500, "log10_per_second": {"r²SCAN+rVV10": -5.2, "CCSD(T) on a cluster": -6.9, "HSE06-D3(BJ)": -5.4, "rev-vdW-DF2": -4.8, "RPBE": -6.6, "ωB97M-V": -6.1}, "spread_in_decades": 2.1}]}, {"of": "Backwards from the path's end over the saddle. The molecule can desorb instead, so this doesn't rank gases by how readily they react.", "rates": [{"celsius": 300, "log10_per_second": {"r²SCAN+rVV10": -2.2, "CCSD(T) on a cluster": -6.0, "HSE06-D3(BJ)": -3.3, "rev-vdW-DF2": -0.8, "RPBE": null, "ωB97M-V": -4.6}, "spread_in_decades": 5.2}, {"celsius": 400, "log10_per_second": {"r²SCAN+rVV10": 0.1, "CCSD(T) on a cluster": -3.2, "HSE06-D3(BJ)": -0.9, "rev-vdW-DF2": 1.3, "RPBE": null, "ωB97M-V": -2.0}, "spread_in_decades": 4.5}, {"celsius": 500, "log10_per_second": {"r²SCAN+rVV10": 1.7, "CCSD(T) on a cluster": -1.1, "HSE06-D3(BJ)": 0.9, "rev-vdW-DF2": 2.8, "RPBE": null, "ωB97M-V": -0.1}, "spread_in_decades": 3.9}]}]}, "states": {"about": "All of these are r²SCAN+rVV10's, unless a key names another method. An atom's number is its place in the cell, and a bonded neighbour is any atom within about 1.3 times the sum of the covalent radii, which at a saddle can be a mere contact. Energies count from the surface before the step, with any arriving gas far away. An imaginary wavenumber is from DFT's curvature along a direction that the optimiser's model gave, so its size is a lower limit. Stiff vibrations are the harmonic ones above 1300 cm⁻¹, of the atoms around the reacting bonds alone. Bader's charges are left out where their basins were doubtful, and on a slab with covalent bonds between like atoms, where their signs can mislead. Löwdin's are on another scale, and are too positive by the electrons that their orbitals miss, as their mean shows. A slab's gap and edges are those of the whole thin slab at its k-points, surface states and underside included, so they aren't the material's own. Those points omit Γ, so they can overstate even the slab's gap, and serve only to compare states. Where a molecule has no bound empty level, its LUMO is a state of its box. The dipole is the whole cell's, and is positive where its positive end is on top.", "in_order": [{"state": "the surface before the step", "is": "a minimum", "lengths_Å": {"Ge11–F159": 1.73}, "bonded_neighbours_Å": {"Ge11": "F159 1.73, Ge23 2.44, Ge27 2.44, Ge12 2.52", "F159": "Ge11 1.73"}, "loewdin_charges_e": {"Ge11": 0.61, "F159": -0.44, "mean of all atoms": 0.03}, "gap_eV": {"r²SCAN+rVV10": 1.78, "HSE06-D3(BJ)": 2.19}, "band_edges_from_the_vacuum_eV": {"r²SCAN+rVV10": {"highest_filled": -7.43, "lowest_empty": -5.65}, "HSE06-D3(BJ)": {"highest_filled": -7.75, "lowest_empty": -5.56}}, "dipole_e_Å": -3.23}, {"state": "the arriving gas", "is": "a molecule of H₂", "lengths_Å": {"H161–H162": 0.74}, "stiff_vibrations_per_cm": [4431], "bonded_neighbours_Å": {"H161": "H162 0.74", "H162": "H161 0.74"}, "loewdin_charges_e": {"H161": 0.04, "H162": 0.04, "mean of all atoms": 0.04}, "homo_lumo_gap_eV": {"r²SCAN+rVV10": 10.91, "HSE06-D3(BJ)": 11.49}}, {"state": "the path's start", "is": "a minimum", "energy_eV": -0.1, "lengths_Å": {"H161–Ge11": 3.47, "H162–F159": 2.63, "H161–H162": 0.75, "Ge11–F159": 1.74}, "stiff_vibrations_per_cm": [4376], "bonded_neighbours_Å": {"Ge11": "F159 1.74, Ge27 2.44, Ge23 2.45, Ge12 2.53", "F159": "Ge11 1.74", "H161": "H162 0.75", "H162": "H161 0.75"}, "loewdin_charges_e": {"Ge11": 0.61, "F159": -0.45, "H161": 0.04, "H162": 0.04, "mean of all atoms": 0.03}, "gap_eV": {"r²SCAN+rVV10": 1.79, "HSE06-D3(BJ)": 2.19}, "dipole_e_Å": -3.18}, {"state": "the saddle", "is": "a saddle", "energy_eV": 1.41, "lengths_Å": {"H161–Ge11": 1.83, "H162–F159": 1.36, "H161–H162": 0.91, "Ge11–F159": 2.09}, "angles_deg": {"H162–H161–Ge11": 81, "F159–Ge11–H161": 67, "H161–H162–F159": 149, "Ge11–F159–H162": 63}, "imaginary_wavenumber_per_cm": 1003, "stiff_vibrations_per_cm": [1493, 2303], "bonded_neighbours_Å": {"Ge11": "H161 1.83, H162 1.90, F159 2.09, Ge23 2.42, Ge27 2.42, Ge12 2.60", "F159": "Ge11 2.09", "H161": "H162 0.91, Ge11 1.83", "H162": "H161 0.91, Ge11 1.90"}, "loewdin_charges_e": {"Ge11": 0.43, "F159": -0.54, "H161": 0.0, "H162": 0.29, "mean of all atoms": 0.03}, "gap_eV": {"r²SCAN+rVV10": 1.75, "HSE06-D3(BJ)": 2.16}, "dipole_e_Å": -2.99}, {"state": "the path's end", "is": "a minimum", "energy_eV": -0.4, "lengths_Å": {"H161–Ge11": 1.52, "H162–F159": 0.94, "H161–H162": 3.16, "Ge11–F159": 3.27}, "stiff_vibrations_per_cm": [2132, 3614], "bonded_neighbours_Å": {"Ge11": "H161 1.52, Ge27 2.44, Ge23 2.44, Ge12 2.50", "F159": "H162 0.94", "H161": "Ge11 1.52", "H162": "F159 0.94"}, "loewdin_charges_e": {"Ge11": 0.14, "F159": -0.47, "H161": 0.04, "H162": 0.5, "mean of all atoms": 0.03}, "gap_eV": {"r²SCAN+rVV10": 1.79, "HSE06-D3(BJ)": 2.19}, "dipole_e_Å": -2.92}, {"state": "the surface after the step", "is": "a minimum", "lengths_Å": {"H161–Ge11": 1.53}, "stiff_vibrations_per_cm": [2114], "bonded_neighbours_Å": {"Ge11": "H161 1.53, Ge23 2.44, Ge27 2.44, Ge12 2.50", "H161": "Ge11 1.53"}, "loewdin_charges_e": {"Ge11": 0.12, "H161": 0.04, "mean of all atoms": 0.03}, "gap_eV": {"r²SCAN+rVV10": 1.78, "HSE06-D3(BJ)": 2.19}, "band_edges_from_the_vacuum_eV": {"r²SCAN+rVV10": {"highest_filled": -7.29, "lowest_empty": -5.5}, "HSE06-D3(BJ)": {"highest_filled": -7.6, "lowest_empty": -5.41}}, "dipole_e_Å": -3.02}, {"state": "the leaving gas", "is": "a molecule of HF", "lengths_Å": {"H162–F159": 0.92}, "stiff_vibrations_per_cm": [4092], "bonded_neighbours_Å": {"F159": "H162 0.92", "H162": "F159 0.92"}, "loewdin_charges_e": {"F159": -0.46, "H162": 0.53, "mean of all atoms": 0.04}, "homo_lumo_gap_eV": {"r²SCAN+rVV10": 9.74, "HSE06-D3(BJ)": 10.74}}]}, "structures": {"about": "Positions in Å of the reacting groups and the atoms that hold them, with the vacuum along +z. The slab is periodic in its plane, so two bonded atoms may be printed a cell apart. The minima and saddles are r²SCAN+rVV10's.", "the path's start": "Ge11 8.73 8.01 15.32; Ge12 11.26 8.01 15.33; Ge23 8.08 6.00 14.09; Ge27 8.08 10.00 14.07; F159 8.05 8.03 16.92; H161 10.36 6.00 17.63; H162 9.61 6.04 17.63", "the saddle": "Ge11 8.55 8.00 15.23; Ge12 11.15 8.00 15.34; Ge23 8.08 5.95 14.02; Ge27 8.08 10.05 14.02; F159 6.58 8.00 15.91; H161 8.44 8.00 17.05; H162 7.56 8.00 16.85", "the path's end": "Ge11 8.72 8.00 15.41; Ge12 11.22 8.00 15.30; Ge23 8.10 6.04 14.09; Ge27 8.09 9.96 14.10; F159 5.96 9.48 16.33; H161 8.25 7.98 16.85; H162 5.27 9.05 16.80"}, "run_times": ["relaxations with the learned potential PET-MAD and D3(BJ) (160 atoms): 29 s on 8 vCPUs (AMD EPYC).", "search for the step's paths with the learned potential PET-MAD and D3(BJ) (162 atoms): 1,407 s on 16 vCPUs (AMD EPYC).", "r²SCAN+rVV10 relaxation in our DFT code, with the learned potential PET-MAD choosing the steps, 4 runs (160 to 162 atoms): 272 to 347 s each on 16 vCPUs (AMD EPYC, AMD EPYC 9755, Intel Xeon).", "a run of our DFT code that needed more memory, 5 runs (160 to 162 atoms): 390 to 840 s each on 16 vCPUs (AMD EPYC, Intel Xeon).", "r²SCAN+rVV10 single point in our DFT code, with a search for lower electronic states, 5 runs (160 to 162 atoms): 339 to 528 s each on 32 vCPUs (AMD EPYC 9755, Intel Xeon).", "r²SCAN+rVV10 relaxation of a molecule in our DFT code, with the learned potential PET-MAD choosing the steps, 2 runs (2 atoms): 30 to 33 s each on 8 vCPUs (AMD EPYC, Intel Xeon).", "r²SCAN+rVV10 single point of a molecule in our DFT code, with a search for lower electronic states, 2 runs (2 atoms): 30 to 32 s each on 8 vCPUs (AMD EPYC, Intel Xeon).", "r²SCAN+rVV10 search for saddles and their ends in our DFT code, with the learned potential PET-MAD choosing the steps (162 atoms): 1,739 s on 16 vCPUs (AMD EPYC).", "r²SCAN+rVV10 single point in our DFT code, with a search for lower electronic states, 2 runs (162 atoms): 535 to 755 s each on 16 vCPUs (Intel Xeon).", "rev-vdW-DF2 single point of a molecule in our DFT code, with a search for lower electronic states, 2 runs (2 atoms): 13 to 27 s each on 8 vCPUs (Intel Xeon).", "RPBE single point of a molecule in our DFT code, with a search for lower electronic states, 2 runs (2 atoms): 9 to 15 s each on 8 vCPUs (Intel Xeon).", "HSE06-D3(BJ) single point of a molecule in our DFT code, with a search for lower electronic states, 2 runs (2 atoms): 13 to 27 s each on 8 vCPUs (AMD EPYC, Intel Xeon).", "ωB97M-V single point of a molecule in our DFT code, with a search for lower electronic states, 2 runs (2 atoms): 52 to 86 s each on 8 vCPUs (AMD EPYC, Intel Xeon).", "rev-vdW-DF2 single point in our DFT code, with a search for lower electronic states (160 atoms): 439 s on 16 vCPUs (Intel Xeon).", "RPBE single point in our DFT code, with a search for lower electronic states (160 atoms): 390 s on 16 vCPUs (Intel Xeon 6975P-C).", "HSE06-D3(BJ) single point in our DFT code, with a search for lower electronic states (160 atoms): 2,356 s on 32 vCPUs (AMD EPYC 9755).", "a run of our DFT code that needed more memory, 2 runs (160 atoms): 2,562 to 3,735 s each on 32 vCPUs (AMD EPYC 9755, Intel Xeon).", "ωB97M-V single point in our DFT code, with a search for lower electronic states (160 atoms): 5,292 s on 60 vCPUs (AMD EPYC).", "rev-vdW-DF2 single points on 4 structures in our DFT code, with a search for lower electronic states (162 atoms): 936 s on 16 vCPUs (AMD EPYC).", "RPBE single points on 4 structures in our DFT code, with a search for lower electronic states (162 atoms): 1,143 s on 16 vCPUs (AMD EPYC).", "HSE06-D3(BJ) single points on 4 structures in our DFT code, with a search for lower electronic states (162 atoms): 10,143 s on 32 vCPUs (Intel Xeon).", "ωB97M-V single points on 4 structures in our DFT code, with a search for lower electronic states (162 atoms): 18,379 s on 60 vCPUs (AMD EPYC).", "r²SCAN+rVV10 force constants by finite differences in our DFT code, 5 runs (160 to 162 atoms): 1,316 to 3,236 s each on 16 vCPUs (AMD EPYC, Intel Xeon).", "r²SCAN+rVV10 force constants by finite differences in our DFT code, 2 runs (2 atoms): 34 to 69 s each on 8 vCPUs (AMD EPYC, Intel Xeon).", "single points of a molecule or a capped cluster in HSE06-D3(BJ), ωB97M-V, r²SCAN+rVV10, in a triple-zeta basis, in our DFT code, 7 runs (2 to 16 atoms): 4 to 12 s each on 8 vCPUs (AMD EPYC, Intel Xeon).", "CCSD(T) of a molecule or a capped cluster in a triple-zeta basis, with MP2 in a quadruple-zeta one, in our DFT code, 5 runs (14 to 16 atoms): 52 to 184 s each on 16 vCPUs (AMD EPYC, Intel Xeon).", "CCSD(T) of a molecule or a capped cluster in a triple-zeta basis, with MP2 in a quadruple-zeta one, in our DFT code, 2 runs (2 atoms): 3 to 7 s each on 8 vCPUs (AMD EPYC)."]}